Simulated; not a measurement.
{"formula": "Sr2ZnS3", "space_group": "Pnma", "property": "large polarons", "method": {"name": "r²SCAN, by Fröhlich's model and Feynman's solution of it, from the band masses, the Born charges and the vibrations at Γ", "program": "dft", "known_error": "In our tests on six simple semiconductors and halides, the electrons' coupling lay within 20% of the value that follows from measurements in five (listed by Devreese, arXiv:cond-mat/0004497) and was half of it in CuCl (whose measured phonon we took from memory), and holes, edges of d or f bands and compounds of Pb, Bi or Po weren't tested."}, "notes": ["Masses are in electron masses, at the polar phonons' energy from each band edge, and α is the Fröhlich coupling. The model leaves out short-range forces, which can trap a carrier whatever its α.", "The remaining notes are on the crystal's structure and ground state.", "The gap in r²SCAN is typically 20 to 30% too narrow, by our tests."], "values": {"electron_frohlich_coupling": 1.75, "electron_polaron_binding_meV": 61, "electron_polaron_mass_m_e": 0.67, "hole_frohlich_coupling": 2.57, "hole_polaron_binding_meV": 92, "hole_polaron_mass_m_e": 2.0, "mean_longitudinal_polar_phonon_meV": 34}, "structure": {"cell": {"a": 8.481, "b": 4.072, "c": 16.438}, "sites": [["Sr", "4c", 0.0804, 0.25, 0.2149], ["Sr", "4c", 0.2424, 0.25, 0.9579], ["Zn", "4c", 0.128, 0.25, 0.6338], ["S", "4c", 0.0061, 0.25, 0.4006], ["S", "4c", 0.1812, 0.25, 0.7737], ["S", "4c", 0.3737, 0.25, 0.5719]], "relaxed_in": "r²SCAN", "starting_structure": "a calculated one from the Materials Project"}, "ground_state": {"method": "r²SCAN", "program": "dft", "energy_above_hull_meV_per_atom": 36, "magnetic_order": "none"}, "notes_on_the_results": {"notes": ["ε∞ is 4.86 and ε₀ is 11.9, and 1/ε∞ − 1/ε₀, as a mean over directions, is 0.122. The longitudinal polar modes that screen most lie between 25 and 41 meV.", "Electrons, at Γ: the conductivity mass is 0.47, and α uses ⟨√m⟩² = 0.50. Summed over the polar modes, α is 1.75, and with a mean phonon of 34 meV the length √(ħ/2mω) is 14.9 Å. The polaron is bound by 61.0 meV, and its mass is 0.67. By direction and band, the masses run from about 0.27 to 1.0 or more, so one mass stands for them only roughly.", "Holes, at Γ: the conductivity mass is 1.1, and α uses ⟨√m⟩² = 1.1. Summed over the polar modes, α is 2.57, and with a mean phonon of 34 meV the length √(ħ/2mω) is 9.9 Å. The polaron is bound by 91.8 meV, and its mass is 2.0. With the band's anisotropy, the coupling adds to the polaron's mass, to first order, as α = 2.94 would in a round band. By direction and band, the masses run from about 0.34 to 2.5 or more, so one mass stands for them only roughly.", "Each band within 0.12 eV of an edge is calculated out to 0.4 Å⁻¹ from it, and interpolated smoothly between the calculated directions. The conductivity mass is from the carriers' mean squared speed in those bands, by Boltzmann's weights. Their kT is set to two fifths of the phonons' energy, so that a parabolic band's current would be carried at that energy.", "For the coupling and the range of masses, a band is taken as a parabola in each direction, which understates α and the polaron's mass where it flattens further out. Where it doesn't reach the phonons' energy, the parabola is fitted where it comes nearest to that, and is rough. In the coupling, a split-off band counts by its Boltzmann factor at 300 K, or is left out if it's over 0.04 eV away and flat in some direction. A polaron's mass is the conductivity mass times the factor that Feynman's whole solution gives for the ellipsoid that best fits its band."]}, "run_times": {"this_property": ["r²SCAN DFPT Γ-point phonons, permittivity and Born charges with their ground state (24 atoms, 30 k-points, further k-points of its own for the field's response): 2.3 min on 16 vCPUs (AMD EPYC).", "r²SCAN single point with band energies (24 atoms, 16 k-points, bands at 56 k-points): 13 s on 16 vCPUs (AMD EPYC).", "r²SCAN single point with band energies (24 atoms, 16 k-points, bands at 169 k-points): 97 s on 4 vCPUs (Intel Xeon).", "Together these used 46 vCPU-minutes."]}}